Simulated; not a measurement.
{"material": "amorphous SiO₂/largely crystalline HfO₂ with an oxide layer of 75% Al and 25% Lu", "family": "dipole layers between amorphous silica and largely crystalline hafnia", "design": {"dopant": "Al", "codopant": "Lu", "share": 25}, "added_cations_1e14_per_cm2": {"Al": 5.44, "Lu": 1.81}, "method": "Learned potentials made this structure. NEP89 quenched the two films, and PET-MAD relaxed them, and then, with every mass set to 25 u, melted the middle of the stack at 5000 K, held it at 3200 K for 4.5 ps, cooled it to 1400 K in 9 ps and then to 100 K, and relaxed it. r²SCAN at 500 eV (PAW, Γ point, dipole correction) then relaxed it for up to 12 steps, towards 0.12 eV/Å. Atoms tagged 0 stayed where the potentials put them, and those tagged 2 moved as one body. The undoped stacks' and crystalline oxides' values were calculated beforehand in the DFT code, with the same PAW files. A threshold shift is the vacuum step of a blank, which is the same stack with a layer of HfO₂, less this stack's.", "check_against_measurements": "This method missed its check: for six elements, differences between mean shifts were 0.32 V off, where 0.25 was allowed and predicting no change gives 0.44. That supports a large change's direction, and not its size. The other quantities are unchecked. Measured with Al alone, in other stacks: +40 mV for each 10¹⁴/cm² (Suarez-Segovia et al., IEEE Electron Device Letters), and +0.12 V for 0.56 nm of its oxide (Zheng et al., IEEE Transactions on Electron Devices, 2022). No measured shift was compared for Lu.", "limits": "There is no silicon channel, gate metal or fixed charge, and the layer was put at the interface by hand. The potentials have no explicit long-range electrostatics. PET-MAD's energies favour large dipoles more than r²SCAN's do, so it probably exaggerates differences between layers. The slab's free faces can set its gap. The melt's height is fixed by an assumed volume for each oxide, which the added thickness mostly repeats.", "note": "This is one small glass. Its step scatters from glass to glass by 0.6 to 1.2 V, depending on the layer, so only the mean of many is a prediction. A state's shares are as the DFT code divides it among the atoms, and another division would give other shares.", "zero_of_the_shifts": "The blank only adds HfO₂ to HfO₂, which should shift nothing, yet its vacuum step lies 0.26 ± 0.05 V from that of the stack with no layer, for an unknown cause. So the zero of these shifts is unsure by about that much, and those from the blank were mostly more negative than the measured ones. This layer's mean shift is negative from the blank and positive from the stack with no layer, so the calculation doesn't show which way it moves a threshold.", "threshold_shift_of_all_cells_V": {"mean": -0.041, "standard_error": 0.077, "cells": 127, "mean_from_the_stack_with_no_layer": 0.223}, "r2SCAN": {"vacuum_step_hafnia_less_silica_eV": -1.467, "slab_gap_eV": 4.443, "highest_filled_state_shares": {"Si": 0.0, "O": 0.95, "Hf": 0.05, "Al": 0.0, "Lu": 0.0}, "lowest_empty_state_shares": {"Si": 0.0, "O": 0.39, "Hf": 0.61, "Al": 0.0, "Lu": 0.0}, "threshold_shift_V": -0.059, "largest_force_left_eV_per_angstrom": 0.081, "dopants": {"Al": {"effective_coordination_number": 4.45, "oxygen_bond_angstrom": 1.823, "share_of_its_oxygens_on_Si": 0.25, "share_of_its_oxygens_on_Hf": 0.79}, "Lu": {"effective_coordination_number": 4.21, "oxygen_bond_angstrom": 2.169, "share_of_its_oxygens_on_Si": 0.7, "share_of_its_oxygens_on_Hf": 0.5}}, "Si_O_Si_bridges": 42, "oxygens_on_one_Si": 12, "O_O_bonds": 0}, "structure_from_the_learned_potentials": {"cell_angstrom": [10.5, 10.5, 29.0], "elements": "Si Si O O Si O Si O Si Si O O O O O O Si O O Si O O Si O O O O O Si O O O O Si O O Si Si O O Si O Si Si O O Si Si O O O O O O Si O O O O O O O Si O O Si O Si Si O O Si O O O Hf Hf O Hf Hf O Hf Hf O O O O O O Hf O O O O O O O O O Hf Hf O O O Hf Hf O O O Hf O O O O Hf O Hf O O Hf Hf O Hf Hf Hf Hf O O O O O Hf O Hf O O O O O Hf O O O Hf Al O Al O Lu O Al Al O O Lu Al O O O Al O O O O", "tags": "10101111000111100010000110110000000110011110001110101001110001100001000111221222111212212211122122212112111212222121112212112121112222112121112211111111111111111111", "positions_angstrom": [[10.023, 4.874, 11.464], [3.743, 7.962, 6.47], [1.622, 10.223, 13.229], [6.683, 7.696, 8.365], [7.475, 4.038, 13.394], [1.212, 7.818, 9.794], [6.441, 8.943, 13.62], [2.707, 5.616, 9.519], [7.82, 4.75, 7.523], [2.595, 2.684, 7.8], [5.491, 1.182, 6.637], [3.016, 1.928, 12.772], [4.253, 6.1, 12.683], [7.202, 8.052, 14.759], [6.893, 9.731, 9.945], [7.615, 5.301, 9.042], [2.109, 6.927, 8.78], [10.08, 1.79, 8.636], [6.11, 6.368, 10.859], [6.416, 6.373, 9.25], [4.412, 10.348, 8.599], [3.906, 3.559, 8.119], [4.159, 0.345, 7.062], [7.222, 8.6, 12.26], [4.419, 6.467, 15.282], [9.396, 4.462, 7.36], [2.48, 7.734, 13.838], [4.97, 0.486, 11.178], [6.806, 7.455, 6.754], [1.114, 6.364, 7.648], [6.284, 1.548, 9.133], [2.072, 2.208, 9.236], [2.573, 7.153, 5.618], [4.028, 4.717, 9.24], [5.128, 5.672, 8.587], [9.811, 6.239, 10.561], [10.075, 7.729, 9.865], [6.64, 1.864, 7.568], [7.368, 5.939, 6.498], [10.254, 3.961, 15.228], [1.556, 1.257, 12.706], [5.788, 1.191, 17.734], [7.957, 9.571, 11.17], [9.496, 8.738, 6.826], [3.752, 9.564, 6.17], [1.523, 3.654, 7.126], [1.52, 8.983, 14.275], [0.554, 2.237, 9.905], [4.479, 4.239, 10.715], [0.493, 5.216, 5.43], [6.06, 4.14, 12.549], [6.892, 3.44, 7.291], [0.705, 2.201, 13.787], [9.544, 8.254, 8.387], [1.056, 6.641, 6.056], [9.337, 8.805, 10.8], [0.788, 1.333, 11.25], [0.687, 4.933, 12.569], [3.296, 7.754, 8.035], [2.926, 1.389, 6.909], [8.011, 1.134, 7.17], [8.351, 0.461, 11.886], [3.976, 7.186, 13.863], [10.473, 7.84, 5.873], [5.292, 7.533, 6.138], [9.605, 1.288, 7.142], [10.063, 10.273, 6.76], [5.58, 0.214, 9.742], [0.107, 3.94, 6.422], [7.954, 8.522, 6.283], [10.096, 2.412, 6.034], [5.23, 5.287, 11.713], [3.896, 5.849, 18.044], [0.629, 3.757, 17.791], [1.871, 4.193, 21.753], [8.59, 0.692, 23.135], [10.183, 1.909, 15.849], [4.589, 7.698, 21.559], [3.344, 0.694, 23.144], [6.005, 2.444, 22.034], [1.972, 2.079, 16.354], [10.398, 5.407, 16.621], [4.833, 4.264, 18.916], [9.841, 4.196, 21.548], [8.726, 2.788, 19.381], [9.84, 0.695, 21.552], [4.64, 2.448, 23.51], [5.313, 9.546, 19.653], [4.59, 0.698, 21.556], [0.757, 5.944, 22.034], [7.877, 0.551, 19.119], [8.801, 6.554, 15.97], [0.741, 2.339, 19.869], [9.838, 7.696, 21.549], [1.87, 7.696, 21.754], [6.535, 3.818, 17.846], [9.888, 2.447, 23.508], [7.448, 9.445, 23.558], [7.447, 5.94, 23.563], [6.947, 9.47, 18.235], [6.004, 9.444, 22.036], [4.321, 3.882, 16.638], [4.836, 2.089, 14.912], [2.197, 2.445, 23.57], [9.889, 7.568, 19.334], [9.784, 0.861, 19.472], [0.023, 8.391, 14.267], [2.198, 9.445, 23.569], [10.384, 8.233, 17.42], [3.342, 7.694, 23.146], [7.119, 0.694, 21.743], [4.59, 4.202, 21.559], [1.87, 0.694, 21.756], [2.656, 0.553, 18.537], [0.757, 2.444, 22.038], [5.865, 2.46, 19.916], [9.171, 8.496, 15.677], [5.616, 5.891, 19.922], [9.889, 9.441, 23.509], [8.593, 7.691, 23.135], [10.126, 4.215, 19.472], [7.446, 2.442, 23.557], [4.463, 0.983, 19.336], [4.542, 7.501, 19.183], [0.756, 9.444, 22.037], [1.583, 9.478, 17.751], [7.12, 4.194, 21.744], [8.098, 8.273, 19.262], [10.37, 3.642, 10.43], [3.379, 2.838, 19.012], [7.116, 7.692, 21.751], [3.342, 4.194, 23.145], [9.888, 5.942, 23.506], [8.593, 4.192, 23.133], [0.604, 5.989, 19.999], [0.328, 9.494, 19.73], [4.639, 5.945, 23.52], [9.289, 5.691, 18.371], [2.196, 5.945, 23.565], [6.369, 2.844, 16.035], [7.012, 4.58, 14.905], [7.969, 9.695, 16.642], [4.641, 9.447, 23.515], [6.002, 5.942, 22.042], [1.069, 3.971, 13.954], [8.233, 2.257, 16.583], [3.283, 5.44, 16.296], [4.905, 8.486, 13.624], [6.599, 6.487, 16.055], [5.838, 7.79, 17.643], [8.143, 0.8, 13.565], [3.332, 2.821, 15.526], [2.804, 8.27, 18.637], [8.638, 4.584, 12.419], [5.063, 1.756, 12.765], [7.213, 2.213, 18.648], [7.49, 2.447, 13.765], [1.885, 9.474, 15.795], [2.62, 4.252, 14.761], [1.818, 2.238, 18.192], [9.386, 0.459, 14.752], [6.539, 0.046, 13.876], [0.159, 0.86, 17.63], [1.651, 6.108, 16.41]]}, "structure_after_r2SCAN": {"cell_angstrom": [10.5, 10.5, 29.0], "elements": "Si Si O O Si O Si O Si Si O O O O O O Si O O Si O O Si O O O O O Si O O O O Si O O Si Si O O Si O Si Si O O Si Si O O O O O O Si O O O O O O O Si O O Si O Si Si O O Si O O O Hf Hf O Hf Hf O Hf Hf O O O O O O Hf O O O O O O O O O Hf Hf O O O Hf Hf O O O Hf O O O O Hf O Hf O O Hf Hf O Hf Hf Hf Hf O O O O O Hf O Hf O O O O O Hf O O O Hf Al O Al O Lu O Al Al O O Lu Al O O O Al O O O O", "tags": "10101111000111100010000110110000000110011110001110101001110001100001000111221222111212212211122122212112111212222121112212112121112222112121112211111111111111111111", "positions_angstrom": [[10.052, 4.992, 11.339], [3.743, 7.962, 6.47], [1.778, 10.444, 13.101], [6.683, 7.696, 8.365], [7.534, 4.233, 13.297], [1.255, 7.867, 9.78], [6.472, 9.151, 13.482], [2.706, 5.614, 9.518], [7.82, 4.75, 7.523], [2.595, 2.684, 7.8], [5.491, 1.182, 6.637], [3.037, 2.19, 12.498], [4.192, 6.223, 12.565], [7.161, 8.314, 14.692], [6.939, 9.751, 9.875], [7.615, 5.301, 9.042], [2.109, 6.927, 8.78], [10.08, 1.79, 8.636], [6.114, 6.454, 10.843], [6.416, 6.373, 9.25], [4.412, 10.348, 8.599], [3.906, 3.559, 8.119], [4.159, 0.345, 7.062], [7.383, 8.761, 12.217], [4.505, 6.736, 15.105], [9.396, 4.462, 7.36], [2.529, 7.951, 13.696], [5.005, 0.468, 11.166], [6.806, 7.455, 6.754], [1.114, 6.364, 7.648], [6.284, 1.548, 9.133], [2.072, 2.208, 9.236], [2.573, 7.153, 5.618], [4.028, 4.717, 9.24], [5.128, 5.672, 8.587], [9.778, 6.358, 10.484], [10.119, 7.834, 9.852], [6.64, 1.864, 7.568], [7.368, 5.939, 6.498], [10.312, 4.231, 15.031], [1.611, 1.461, 12.585], [5.839, 1.534, 17.498], [8.043, 9.718, 11.072], [9.496, 8.738, 6.826], [3.752, 9.564, 6.17], [1.523, 3.654, 7.126], [1.607, 9.218, 14.141], [0.541, 2.313, 9.861], [4.502, 4.264, 10.718], [0.493, 5.216, 5.43], [6.092, 4.296, 12.499], [6.892, 3.44, 7.291], [0.814, 2.419, 13.688], [9.544, 8.254, 8.387], [1.056, 6.641, 6.056], [9.456, 8.99, 10.748], [0.714, 1.448, 11.221], [0.75, 5.098, 12.394], [3.296, 7.754, 8.035], [2.926, 1.389, 6.909], [8.011, 1.134, 7.17], [8.348, 0.666, 11.716], [4.021, 7.397, 13.681], [10.473, 7.84, 5.873], [5.292, 7.533, 6.138], [9.605, 1.288, 7.142], [10.063, 10.273, 6.76], [5.596, 0.199, 9.722], [0.107, 3.94, 6.422], [7.954, 8.522, 6.283], [10.096, 2.412, 6.034], [5.209, 5.388, 11.673], [3.954, 6.185, 17.806], [0.681, 4.106, 17.584], [1.881, 4.57, 21.512], [8.6, 1.069, 22.894], [10.214, 2.174, 15.653], [4.599, 8.075, 21.318], [3.354, 1.071, 22.903], [6.015, 2.821, 21.793], [2.032, 2.394, 16.203], [10.457, 5.714, 16.387], [4.89, 4.608, 18.702], [9.851, 4.574, 21.307], [8.769, 3.136, 19.174], [9.85, 1.072, 21.311], [4.65, 2.825, 23.27], [5.343, 9.91, 19.426], [4.6, 1.075, 21.315], [0.767, 6.321, 21.793], [7.903, 0.899, 18.914], [8.854, 6.843, 15.75], [0.774, 2.69, 19.634], [9.849, 8.073, 21.308], [1.88, 8.073, 21.513], [6.597, 4.165, 17.62], [9.898, 2.824, 23.267], [7.458, 9.822, 23.317], [7.457, 6.317, 23.322], [6.965, 9.84, 17.98], [6.015, 9.821, 21.795], [4.391, 4.177, 16.439], [4.854, 2.339, 14.716], [2.207, 2.822, 23.329], [9.897, 7.926, 19.097], [9.807, 1.212, 19.244], [0.098, 8.67, 14.128], [2.208, 9.822, 23.328], [10.427, 8.573, 17.198], [3.352, 8.072, 22.905], [7.129, 1.071, 21.502], [4.6, 4.579, 21.318], [1.88, 1.072, 21.515], [2.685, 0.899, 18.367], [0.767, 2.821, 21.797], [5.902, 2.816, 19.676], [9.19, 8.793, 15.478], [5.66, 6.248, 19.684], [9.899, 9.818, 23.268], [8.604, 8.068, 22.894], [10.149, 4.581, 19.238], [7.456, 2.819, 23.316], [4.49, 1.33, 19.127], [4.577, 7.854, 18.952], [0.766, 9.821, 21.796], [1.621, 9.819, 17.566], [7.13, 4.572, 21.503], [8.114, 8.63, 19.002], [10.387, 3.756, 10.308], [3.423, 3.19, 18.806], [7.126, 8.069, 21.51], [3.352, 4.571, 22.904], [9.898, 6.319, 23.264], [8.603, 4.569, 22.892], [0.623, 6.356, 19.763], [0.348, 9.844, 19.508], [4.649, 6.322, 23.279], [9.31, 6.032, 18.135], [2.206, 6.322, 23.324], [6.397, 3.067, 15.862], [7.094, 4.829, 14.771], [8.04, 10.05, 16.434], [4.651, 9.824, 23.274], [6.012, 6.319, 21.801], [1.15, 4.194, 13.796], [8.283, 2.546, 16.42], [3.336, 5.731, 16.085], [4.956, 8.658, 13.327], [6.653, 6.701, 15.966], [5.868, 8.157, 17.424], [8.165, 1.011, 13.397], [3.392, 3.104, 15.368], [2.826, 8.61, 18.461], [8.684, 4.715, 12.294], [5.072, 1.964, 12.569], [7.272, 2.564, 18.434], [7.55, 2.652, 13.678], [2.002, 9.745, 15.634], [2.687, 4.524, 14.589], [1.862, 2.593, 18.015], [9.444, 0.706, 14.55], [6.562, 0.256, 13.72], [0.192, 1.157, 17.413], [1.708, 6.41, 16.187]]}, "run_times": ["melt and quench of 2 cells with the learned potential PET-MAD, 64 runs (164 atoms): 2,126 to 6,002 s each on 4 vCPUs (AMD EPYC, Intel Xeon).", "r²SCAN relaxation, 128 runs (164 atoms): 113 to 1,000 s each on 16 vCPUs (AMD EPYC, Intel Xeon).", "HSE06 single point, 4 runs (164 atoms): 379 to 558 s each on 16 vCPUs (AMD EPYC)."]}